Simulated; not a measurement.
{"formula": "LiTl3O2", "space_group": "C2/m", "property": "refractive index and optical absorption", "method": {"name": "r²SCAN+rVV10 by independent particles, moved to HSE06's gap, without excitons, local fields, phonons or spin–orbit coupling", "program": "dft", "known_error": "In our tests on 54 crystals with direct gaps over 1.2 eV, it missed the refractive index measured below the gap by 3% on average, while Abbe numbers were about a quarter too high, and absorption near the edge was often only half the measured."}, "notes": ["Local fields would lower the index and the absorption most for light polarised perpendicular to its chains. If p, d or f levels of Tl form a band edge, spin–orbit coupling mixes them, which can shrink the spread between polarisations.", "The onsets share the error of HSE06's gap. In our tests on 150 semiconductors to which it gave 1 to 4 eV, HSE06 missed the measured gap by 0.3 eV on average, and was up to about 1 eV too narrow in ionic ones.", "Coordinates of k are in the reciprocal axes of the conventional cell."], "caution": "Some of these results are doubtful; see the notes after them.", "structure": {"cell": {"a": 16.667, "b": 3.331, "c": 8.884, "beta": 109.25}, "sites": [["Li", "4i", 0.0426, 0, 0.1295], ["Tl", "4i", 0.1525, 0, 0.466], ["Tl", "4i", 0.3132, 0, 0.8913], ["Tl", "4i", 0.4367, 0, 0.2651], ["O", "4i", 0.0823, 0, 0.9456], ["O", "4i", 0.4166, 0, 0.7393]], "relaxed_in": "r²SCAN+rVV10", "starting_structure": "a calculated one from the Alexandria database"}, "values": {"refractive_index_at_long_wavelengths": 2.98, "electronic_permittivity": 8.86, "refractive_index_at_589_nm": 3.68, "refractive_index_at_589_nm_by_polarisation": {"at 42° from c": 3.24, "along b": 3.41, "at 23° from a": 4.32}, "birefringence_at_long_wavelengths": 0.409, "birefringence_at_589_nm": 1.071, "abbe_number": null, "onset_of_direct_absorption_at_1_per_μm_eV": 1.39, "onset_above_band_gap_eV": 0.23, "onset_of_direct_absorption_at_10_per_μm_eV": 2.1, "direct_absorption_at_589_nm_per_μm": 10, "efficiency_of_an_ideal_solar_cell_0.5_μm_thick_by_direct_absorption_percent": 26.1}, "ground_state": {"method": "r²SCAN+rVV10", "program": "dft", "energy_above_hull_meV_per_atom": 22, "magnetic_order": "none"}, "notes_on_the_results": {"notes": ["Every transition is moved up by 0.23 eV, which makes the least direct gap 1.39 eV, as in HSE06. The band gap in HSE06 is 1.16 eV, and without phonons nothing is absorbed between the two.", "The transition across r²SCAN+rVV10's least direct gap, at a point near k = (0, 0.44, 0.49), is allowed: its Kane energy 2|p|²/m is 1.38 eV, as a mean over polarisations.", "Some polarisation reaches 1 per μm at 1.39 eV, and at 1.72 eV all of them do, a spread of 0.33 eV. The first polarisation lies along b and the last at 35° from c, 90° apart.", "Up to 8 eV, the mean ε₂, smoothed by 0.1 eV, has a peak of 11 at 2.7 eV.", "Light of 589 nm lies above the direct gap, so the index there is the real part of a complex one, which we haven't tested and which can change fast with the wavelength. The mean index rises by 0.4221 from 656 to 486 nm, for an Abbe number of 6.4, which doesn't count, since the crystal absorbs at or near those wavelengths.", "Sunlight (AM1.5G) offers 42.0 mA/cm² above the band gap of 1.16 eV, of which a film 500 nm thick on a mirror, with no reflection at its front, absorbs 33.0 by direct transitions. With only the radiative loss of a perfect absorber with that gap, a film's efficiency would be 26.1%.", "The remaining notes are on the crystal's structure and ground state.", "At its size, the gap in r²SCAN+rVV10 is typically 20 to 40% too narrow, by our tests, and can be under half the real one."]}, "run_times": {"this_property": ["HSE06 single point with band energies (12 atoms, 81 k-points, bands at 9 k-points): 25 s on 16 vCPUs (AMD EPYC).", "r²SCAN+rVV10 single point with independent-particle optics (12 atoms, 80 k-points, 100 bands, k·p interpolation between the k-points): 49 s on 4 vCPUs (Intel Xeon).", "r²SCAN+rVV10 single point with independent-particle optics (12 atoms, 80 k-points, 1 k-point for the optics, 18 empty bands): 33 s on 4 vCPUs (Intel Xeon).", "Together these used 12 vCPU-minutes."]}}